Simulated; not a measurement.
{"formula": "Sr3NiScO6", "space_group": "C2/c", "property": "Bader charges", "method": {"name": "r²SCAN+U (U = 2.4 eV on Ni), with Bader's analysis of the density", "program": "our DFT code", "known_error": "In our tests on over 100 crystals, our DFT code's and VASP's mean charges of an element differed by 0.01 e in the median, and by about 0.3 e at most, in perchlorates, where our DFT code's match a calculation with all the electrons."}, "notes": ["Sites are numbered by element in the order of the structure's list, and are given only where an element's atoms differ by 0.05 e or more.", "A Bader charge is not an oxidation state: in a salt it's usually smaller, and in an alloy it also counts how the atoms share the space.", "Our own script averages the atoms' charges, and gives any maximum of the density on a bond between two like atoms of a non-metal or metalloid to those atoms.", "The remaining notes are on the crystal's structure and ground state.", "In our tests on oxides, the gap in r²SCAN with a U missed measured ones by 0.5 eV on average, and was about as often too wide as too narrow.", "r²SCAN+U can choose the wrong magnetic order, or give one to a crystal that really has none.", "With a U, an order of the d orbitals can distort a crystal far more than it really does."], "values": {"mean_charges_e": {"Sr": 1.58, "Ni": 1.34, "Sc": 2.01, "O": -1.35}, "charges_of_unlike_sites_e": {"O1": -1.31, "O2": -1.33, "O3": -1.4}, "mean_basin_volumes_Å3": {"Sr": 15.9, "Ni": 7.6, "Sc": 8.9, "O": 13.6}}, "structure": {"cell": {"a": 8.934, "b": 9.641, "c": 6.787, "beta": 93.99}, "sites": [["Sr", "4e", 0, 0.1191, 0.25], ["Sr", "8f", 0.1866, 0.4333, 0.3795], ["Ni", "4c", 0.25, 0.25, 0], ["Sc", "4e", 0, 0.7458, 0.25], ["O", "8f", 0.0664, 0.3449, 0.0383], ["O", "8f", 0.1221, 0.0943, 0.9078], ["O", "8f", 0.2169, 0.3211, 0.7037]], "relaxed_in": "r²SCAN+U (U = 2.4 eV on Ni)", "starting_structure": "a calculated one from the Materials Project"}, "ground_state": {"method": "r²SCAN+U", "program": "our DFT code", "energy_above_hull_meV_per_atom": 0, "magnetic_order": "ferromagnetic"}, "notes_on_the_results": {"notes": ["The remaining notes are on the crystal's structure and ground state.", "The crystal's relaxation began in space group R-3c with 22 atoms in the primitive cell, and didn't keep that symmetry."]}, "run_times": {"this_property": ["Our DFT code, r²SCAN+U single point with Bader charges (44 atoms, 256 k-points, spin-polarised): 3.3 min on 32 vCPUs (AMD EPYC)."]}}